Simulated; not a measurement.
{"formula": "Ba6SbB3S12", "space_group": "P2_1/c", "property": "cell", "units": {"volume": "Å³ per atom", "a": "Å", "b": "Å", "c": "Å", "β": "degrees"}, "notes": ["A calculated cell leaves out zero-point and thermal expansion, unless its method names them.", "The starting structure is a measured one from the Crystallography Open Database, with 88 atoms in the primitive cell.", "A method without structure_from relaxed the crystal itself. Its time sums all of its runs on this crystal, with any search of magnetic orders. A method with structure_from starts from that ground state, whose runs its time leaves out, and so does one with relaxed_again_from, which then relaxes the crystal by its own method. Runs on elements and free atoms, which many crystals share, are mostly left out too. Machines differ, so like runs' times can differ severalfold. K-points are counted before symmetry."], "caution": "Some of these results are doubtful; see the notes after them.", "calculated": {"the local density approximation": [{"method": "LDA", "program": "our DFT code", "values": {"volume": 23.7, "a": 12.616, "b": 20.666, "c": 8.158, "β": 101.36}, "vCPU_hours": 1.8, "longest_run": "Our DFT code, LDA single point with band energies (88 atoms, 6 k-points, bands at 50 k-points): 98 s on 16 vCPUs (AMD EPYC)"}], "GGAs": [{"method": "AM05", "program": "VASP 6.6.1", "values": {"volume": 25.23, "a": 12.859, "b": 21.016, "c": 8.391, "β": 101.78}}, {"method": "BLYP", "program": "our DFT code", "caution": "Some of these results are doubtful; see the notes after them.", "values": {"volume": 28.64, "a": 13.42, "b": 21.725, "c": 8.861, "β": 102.71}, "vCPU_hours": 2.0, "longest_run": "Our DFT code, BLYP single point with band energies (88 atoms, 6 k-points, bands at 48 k-points): 2.1 min on 16 vCPUs (AMD EPYC)"}, {"method": "PBE", "program": "VASP 6.6.1", "values": {"volume": 26.38, "a": 13.053, "b": 21.254, "c": 8.561, "β": 102.22}}, {"method": "PBE", "program": "our DFT code", "values": {"volume": 26.38, "a": 13.053, "b": 21.258, "c": 8.561, "β": 102.22}, "vCPU_hours": 1.8, "longest_run": "Our DFT code, PBE single point with band energies (88 atoms, 6 k-points, bands at 48 k-points): 2.0 min on 16 vCPUs (Intel Xeon)"}, {"method": "PBEsol", "program": "our DFT code", "values": {"volume": 24.59, "a": 12.767, "b": 20.896, "c": 8.279, "β": 101.51}, "vCPU_hours": 1.8, "longest_run": "Our DFT code, PBEsol single point with band energies (88 atoms, 6 k-points, bands at 56 k-points): 98 s on 16 vCPUs (AMD EPYC)"}, {"method": "PBEsol", "program": "VASP 6.6.1", "values": {"volume": 24.6, "a": 12.768, "b": 20.903, "c": 8.278, "β": 101.5}}, {"method": "revPBE", "program": "our DFT code", "caution": "Some of these results are doubtful; see the notes after them.", "values": {"volume": 27.73, "a": 13.281, "b": 21.519, "c": 8.75, "β": 102.65}, "vCPU_hours": 1.9, "longest_run": "Our DFT code, revPBE single point with band energies (88 atoms, 6 k-points, bands at 48 k-points): 2.5 min on 16 vCPUs (AMD EPYC)"}, {"method": "RPBE", "program": "our DFT code", "caution": "Some of these results are doubtful; see the notes after them.", "values": {"volume": 28.25, "a": 13.369, "b": 21.617, "c": 8.819, "β": 102.77}, "vCPU_hours": 1.9, "longest_run": "Our DFT code, RPBE single point with band energies (88 atoms, 6 k-points, bands at 48 k-points): 2.4 min on 16 vCPUs (Intel Xeon)"}], "GGAs with dispersion forces": [{"method": "BEEF-vdW", "program": "VASP 6.6.1", "values": {"volume": 26.81, "a": 13.119, "b": 21.36, "c": 8.612, "β": 102.15}}, {"method": "optB86b-vdW", "program": "VASP 6.6.1", "values": {"volume": 25.11, "a": 12.857, "b": 21.034, "c": 8.34, "β": 101.52}}, {"method": "optB88-vdW", "program": "VASP 6.6.1", "values": {"volume": 25.58, "a": 12.929, "b": 21.144, "c": 8.408, "β": 101.64}}, {"method": "PBE+D3", "program": "our DFT code", "values": {"volume": 24.94, "a": 12.838, "b": 20.983, "c": 8.314, "β": 101.52}, "vCPU_hours": 1.8, "longest_run": "Our DFT code, PBE+D3 single point with band energies (88 atoms, 6 k-points, bands at 35 k-points): 1.9 min on 16 vCPUs (AMD EPYC)"}, {"method": "rev-vdW-DF2", "program": "VASP 6.6.1", "values": {"volume": 25.21, "a": 12.868, "b": 21.056, "c": 8.356, "β": 101.54}}, {"method": "revPBE+D3", "program": "our DFT code", "values": {"volume": 24.75, "a": 12.829, "b": 20.945, "c": 8.267, "β": 101.36}, "vCPU_hours": 1.9, "longest_run": "Our DFT code, revPBE+D3 single point with band energies (88 atoms, 6 k-points, bands at 35 k-points): 1.9 min on 16 vCPUs (AMD EPYC)"}, {"method": "rVV10", "program": "VASP 6.6.1", "values": {"volume": 25.92, "a": 12.983, "b": 21.236, "c": 8.448, "β": 101.67}}, {"method": "vdW-DF-cx", "program": "VASP 6.6.1", "values": {"volume": 24.7, "a": 12.793, "b": 20.946, "c": 8.273, "β": 101.33}}, {"method": "vdW-DF2", "program": "VASP 6.6.1", "values": {"volume": 27.9, "a": 13.295, "b": 21.63, "c": 8.736, "β": 102.2}}, {"method": "vdW-DF3-opt2", "program": "VASP 6.6.1", "values": {"volume": 24.98, "a": 12.834, "b": 21.002, "c": 8.321, "β": 101.45}}], "meta-GGAs": [{"method": "LAK", "program": "VASP 6.6.1", "values": {"volume": 26.98, "a": 13.13, "b": 21.406, "c": 8.645, "β": 102.23}}, {"method": "MS2", "program": "VASP 6.6.1", "values": {"volume": 25.81, "a": 12.975, "b": 21.166, "c": 8.449, "β": 101.81}}, {"method": "r²SCAN", "program": "our DFT code", "values": {"volume": 26.06, "a": 12.987, "b": 21.23, "c": 8.5, "β": 101.9}, "vCPU_hours": 2.0, "longest_run": "Our DFT code, r²SCAN single point with band energies (88 atoms, 6 k-points, bands at 49 k-points): 2.0 min on 16 vCPUs (AMD EPYC)"}, {"method": "r²SCAN", "program": "VASP 6.6.1", "values": {"volume": 26.04, "a": 12.983, "b": 21.227, "c": 8.499, "β": 101.91}}, {"method": "r²SCAN+D3", "program": "our DFT code", "values": {"volume": 25.45, "a": 12.899, "b": 21.107, "c": 8.402, "β": 101.69}, "vCPU_hours": 2.1, "longest_run": "Our DFT code, r²SCAN+D3 single point with band energies (88 atoms, 6 k-points, bands at 27 k-points): 99 s on 16 vCPUs (Intel Xeon)"}, {"method": "r²SCAN+D4", "program": "our DFT code", "values": {"volume": 25.66, "a": 12.926, "b": 21.152, "c": 8.434, "β": 101.72}, "vCPU_hours": 2.1, "longest_run": "Our DFT code, r²SCAN+D4 single point with band energies (88 atoms, 6 k-points, bands at 42 k-points): 2.3 min on 16 vCPUs (AMD EPYC)"}, {"method": "r²SCAN+rVV10", "program": "our DFT code", "values": {"volume": 25.43, "a": 12.895, "b": 21.103, "c": 8.396, "β": 101.65}, "vCPU_hours": 2.9, "longest_run": "Our DFT code, r²SCAN+rVV10 single point with band energies (88 atoms, 6 k-points, bands at 42 k-points): 4.5 min on 16 vCPUs (AMD EPYC)"}, {"method": "r²SCAN-L", "program": "VASP 6.6.1", "values": {"volume": 25.79, "a": 12.939, "b": 21.15, "c": 8.476, "β": 101.94}}, {"method": "SCAN", "program": "VASP 6.6.1", "values": {"volume": 25.89, "a": 12.951, "b": 21.226, "c": 8.469, "β": 101.84}}], "hybrid functionals": [{"method": "B3LYP", "program": "our DFT code", "caution": "Some of these results are doubtful; see the notes after them.", "values": {"volume": 27.87, "a": 13.312, "b": 21.54, "c": 8.767, "β": 102.68}, "vCPU_hours": 9.0, "longest_run": "Our DFT code, B3LYP relaxation (88 atoms, 4 k-points, 7 steps): 10 min on 32 vCPUs (AMD EPYC)"}, {"method": "HSE06", "program": "our DFT code", "values": {"volume": 26.09, "a": 13.009, "b": 21.18, "c": 8.523, "β": 102.16}, "vCPU_hours": 6.8, "longest_run": "Our DFT code, HSE06 relaxation (88 atoms, 4 k-points, 7 steps): 4.1 min on 32 vCPUs (AMD EPYC)"}, {"method": "HSE06+D3", "program": "our DFT code", "values": {"volume": 24.33, "a": 12.74, "b": 20.824, "c": 8.232, "β": 101.4}, "vCPU_hours": 7.7, "longest_run": "Our DFT code, HSE06 single point with band energies (88 atoms, 3 k-points, bands at 3 k-points): 6.2 min on 32 vCPUs (Intel Xeon)"}, {"method": "HSEsol", "program": "our DFT code", "values": {"volume": 24.87, "a": 12.807, "b": 20.922, "c": 8.343, "β": 101.73}, "vCPU_hours": 85, "longest_run": "Our DFT code, HSEsol single point with band energies (88 atoms, 3 k-points, bands at 3 k-points): 1.7 h on 32 vCPUs (AMD EPYC)"}, {"method": "PBE0", "program": "our DFT code", "values": {"volume": 26.03, "a": 12.996, "b": 21.172, "c": 8.515, "β": 102.11}, "vCPU_hours": 6.7, "longest_run": "Our DFT code, PBE0 relaxation (88 atoms, 4 k-points, 7 steps): 6.3 min on 32 vCPUs (AMD EPYC)"}, {"method": "r²SCAN0", "program": "our DFT code", "values": {"volume": 25.93, "a": 12.965, "b": 21.185, "c": 8.491, "β": 101.91}, "vCPU_hours": 7.0, "longest_run": "Our DFT code, r²SCAN0 relaxation (88 atoms, 4 k-points, 7 steps): 6.4 min on 32 vCPUs (AMD EPYC)"}, {"method": "r²SCANh", "program": "our DFT code", "values": {"volume": 26.01, "a": 12.976, "b": 21.213, "c": 8.499, "β": 101.89}, "vCPU_hours": 7.0, "longest_run": "Our DFT code, r²SCANh single point with band energies (88 atoms, 3 k-points, bands at 3 k-points): 4.8 min on 32 vCPUs (AMD EPYC)"}]}, "without_a_value": [{"methods": ["HSE06 in VASP"], "why": "It gave no result. The cell is over our size limit for HSE06 in VASP, which counts its volume, electrons and k-points."}, {"methods": ["r²SCAN in ABINIT"], "why": "It gave no result. The electrons did not reach self-consistency."}, {"methods": ["revTPSS in VASP"], "why": "It gave no result. It was stopped before it finished."}, {"methods": ["OFR2 in VASP"], "why": "Our set-up doesn't run it."}], "notes_on_the_results": {"notes_on_several_methods": [{"methods": ["BLYP", "revPBE", "RPBE", "B3LYP"], "note": "Its relaxation moved far from the starting structure, so its bonding may differ from the real crystal's."}]}}